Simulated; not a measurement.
{"formula": "NaMg4Bi3", "space_group": "R-3m", "property": "orbital make-up of the electronic states", "method": {"name": "r²SCAN+rVV10, with Löwdin's projections of the states", "program": "our DFT code", "known_error": "In our tests on 61 crystals, our DFT code and VASP agreed within 0.05 eV on a centre and 1 point on a share nine times in ten, but another choice of orbitals often changes a share by 10 to 60% of itself, and typically moves a centre by 0.1 eV, or by 0.3 for an early metal's d and 0.7 for a metal's p."}, "notes": ["Our DFT code projects the states on free atoms' orbitals, made orthogonal by Löwdin's method, and our own script averages over energy, so counts and shares are approximate.", "A shell's centre is the mean energy of the middle 80% of its filled states, over all its element's atoms, and its marks are the means around their 10% and 90% points. Its count includes its share of the bonds, so a formally empty shell has one too.", "Energies are from the valence-band top, and states are counted down to −17 eV. A shell may have gaps between its marks, so its centre is a mean and needn't be a level. Weight in a distant band can pull a mark far out, and the centre too.", "The shares of the highest filled and the lowest empty state are means over any states that are degenerate with them. Those within 0.3 eV can differ, since a flatter band nearby can outweigh that state.", "These states are calculated without spin–orbit coupling, which would split Bi 6p, and could mix or swap the make-up of the band edges.", "The remaining notes are on the crystal's structure and ground state.", "Without spin–orbit coupling, the gap in r²SCAN+rVV10 of a compound of Pb, Bi or Po can be far wider than the real one, as it is in PbTe and Bi₂Te₃.", "With spin–orbit coupling a gap in r²SCAN+rVV10 is usually too narrow, so it needn't be nearer the real one than the gap without."], "caution": "Some of these results are doubtful; see the notes after them.", "values": {"filled_shells": {"Bi 6s": {"electrons_per_atom": 1.8, "centre_eV": -10.6, "lower_mark_eV": -11.4, "upper_mark_eV": -8.6}, "Bi 6p": {"electrons_per_atom": 4.8, "centre_eV": -2.05, "lower_mark_eV": -4.0, "upper_mark_eV": -0.7}}, "shares_within_0.3_eV_of_the_valence_band_top_percent": {"Bi 6p": 94, "the rest": 5}, "shares_within_0.3_eV_of_the_conduction_band_bottom_percent": {"Bi 6s": 18, "Bi 6p": 16, "the rest": 66}, "shares_of_the_highest_filled_state_percent": {"Bi 6p": 96, "the rest": 4}, "shares_of_the_lowest_empty_state_percent": {"Bi 6s": 25, "Bi 6p": 9, "the rest": 67}}, "structure": {"cell": {"a": 4.786, "c": 35.585}, "sites": [["Na", "3a", 0, 0, 0], ["Mg", "6c", 0, 0, 0.2011], ["Mg", "6c", 0, 0, 0.4081], ["Bi", "3b", 0, 0, 0.5], ["Bi", "6c", 0, 0, 0.2804]], "relaxed_in": "r²SCAN+rVV10", "starting_structure": "a guess, made by putting other elements into another crystal's structure, and relaxing or resizing it with learned potentials"}, "ground_state": {"method": "r²SCAN+rVV10", "program": "our DFT code", "energy_above_hull_meV_per_atom": 0, "magnetic_order": "none"}, "notes_on_the_results": {"notes": ["The rest of the states lies in shells that aren't named, such as most elements' outer s, or in no orbital, as between the atoms. At the conduction-band bottom it is so large that the named shells are a poor description. Most metals' empty p shells aren't projected on, so their neighbours' counts and shares take in part of that weight."]}, "run_times": {"this_property": ["Our DFT code, r²SCAN+rVV10 single point with density of states (8 atoms, 7×7×7 k-mesh, 14×14×14 k-mesh for the density of states): 37 s on 16 vCPUs (Intel Xeon)."]}}